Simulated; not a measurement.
{"formula": "CoSBr", "space_group": "Pmmn", "property": "band gap", "method": {"name": "HSE06, without phonons or spin–orbit coupling, but for the values that name the coupling", "program": "dft", "known_error": "In our tests on eight compounds of Cr, Fe, Co or Ni without moments, HSE06's gap was always wider than the measured one, by 0.5 to 2.3 eV, about as much as it lay above plain r²SCAN's."}, "notes": ["If this gap lies between the filled and the empty d levels of Co, HSE06 may overstate it, since in pyrite it sets such levels over 1 eV farther apart than GW does (Zhang and Jiang, 2021, Front. Chem. 9, 747972).", "HSE06's band edges were sought on its k-mesh, at points where the ground state's bands lie at or near their edges, and where its own levels pointed to a narrower gap. So a place that symmetry doesn't fix is usually taken from those bands, and is only rough.", "The change that spin–orbit coupling makes to the gap is from HSE06 made self-consistent with it.", "Coordinates of k are in the reciprocal axes of the conventional cell."], "structure": {"origin_choice": 2, "cell": {"a": 3.374, "b": 4.405, "c": 7.898}, "sites": [["Co", "2a", 0.25, 0.25, 0.1227], ["S", "2b", 0.25, 0.75, 0.0612], ["Br", "2b", 0.25, 0.75, 0.6612]], "relaxed_in": "r²SCAN+rVV10", "starting_structure": "a calculated one, made by putting other elements into a structure from the Materials Project or the Crystallography Open Database and relaxing it with the learned potential PET-OMat"}, "values": {"band_gap_eV": 1.13, "gap_type": "indirect", "valence_top_at": "Γ", "conduction_bottom_at": "near k = (0.38, 0, 0)", "least_direct_gap_eV": 1.31, "least_direct_gap_at": "Γ", "band_gap_with_spin_orbit_eV": 1.11, "least_direct_gap_with_spin_orbit_eV": 1.28}, "ground_state": {"method": "r²SCAN+rVV10", "program": "dft", "energy_above_hull_meV_per_atom": 63, "band_gap_eV": 0.14, "magnetic_order": "none"}, "run_times": {"this_property": ["HSE06 single point with band energies (6 atoms, 128 k-points, bands at 2 k-points): 12 s on 16 vCPUs (AMD EPYC).", "r²SCAN+SOC single point with band energies (6 atoms, 108 k-points, with a search for the band edges over many further k-points): 4 s on 16 vCPUs (AMD EPYC).", "HSE06+SOC single point with band energies (6 atoms, 128 k-points, bands at 1 k-point): 80 s on 16 vCPUs (Intel Xeon).", "r²SCAN single point, 2 runs (6 atoms): 5 s (105 k-points) and 14 s (336 k-points) on 4 vCPUs.", "r²SCAN single point with band energies, 2 runs (6 atoms, 210 k-points): 8 s (bands at 16 k-points) and 11 s (bands at 197 k-points) on 4 vCPUs (Intel Xeon).", "Together these used 28 vCPU-minutes."]}}